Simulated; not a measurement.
{"formula": "Sc2AgGa3", "space_group": "Fmmm", "property": "magnetic ground state among collinear orders", "method": {"name": "r²SCAN", "program": "dft", "known_error": "On metals with no moment on V to Ni or in an f shell in our tests, it told rightly whether a magnet has a net moment or is an antiferromagnet in 4 of 7, gave moments to 7 of 18 that have no magnetic order, and made weak magnets' moments several times too large. Its competing phases and elements may have used any of our builds. Put on one zero, their energies agreed within 0.13 meV per atom in nine of ten, but about one magnetic run in fifty ended in another state."}, "notes": ["The moments are spins alone, and a site's is that within a sphere whose radius is about 0.4 of its atom's shortest bond.", "A label such as Sc1 counts that element's sites, in the structure's order."], "caution": "Some of these results are doubtful; see the notes after them.", "structure": {"cell": {"a": 6.559, "b": 8.734, "c": 15.14}, "sites": [["Sc", "8f", 0.25, 0.25, 0.25], ["Sc", "8g", 0.2476, 0, 0], ["Ag", "8i", 0, 0, 0.1673], ["Ga", "8i", 0, 0, 0.3355], ["Ga", "16m", 0, 0.248, 0.4175]], "relaxed_in": "r²SCAN", "starting_structure": "a calculated one from the Alexandria database"}, "values": {"magnetic_order": "antiferromagnetic", "kind_of_order_is_decided_in_this_method": false, "net_moment_μB_per_formula_unit": 0.0, "site_moments_μB": {"Sc1": [0.18, -0.18]}, "list_of_orders": [{"order": "parallel spins", "energy_meV_per_magnetic_atom": 0}, {"order": "the ground state's order (spins opposed in none of the Sc1–Sc1 pairs at 4.36 Å and all at 7.57 Å)", "energy_meV_per_magnetic_atom": 2.0}, {"order": "spins opposed in all of the Sc1–Sc1 pairs at 4.36 Å and all at 7.57 Å", "energy_meV_per_magnetic_atom": 6.2}, {"order": "no moments", "energy_meV_per_magnetic_atom": 6.3}]}, "ground_state": {"method": "r²SCAN", "program": "dft", "energy_above_hull_meV_per_atom": 12}, "notes_on_the_results": {"notes": ["By their coarse meshes of k-points, the list's energies can be several meV off.", "The crystal lies 12 meV per atom above another structure of this formula, one built by analogy with a form of Y₂AgGa₃, in space group P3m1.", "The magnetic order is undecided, since the lowest states are too close to rank with confidence. One of them has a net moment of 0.4 μB per formula unit, and the values are for another. Spins are parallel out to 6.56 Å, and opposed in all of the Sc1–Sc1 pairs at 7.57 Å and in none at 7.88 Å. The spins form alternating (001) layers, 7.6 Å apart. DFT often gives a metal weak moments that the real one lacks, so this one's may not be real.", "This is the lowest state found from 11 collinear starts. The list's distances and energies, per magnetic atom, are from rougher runs with fewer k-points, on the structure relaxed from parallel spins. With the two compared states relaxed and with the full k-points, this state lies 0.4 meV per magnetic atom below parallel spins. The atoms that count as magnetic here are half of the Sc."]}}